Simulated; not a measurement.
{"property": "binding of a point defect to a dislocation", "host": "AlP", "host_structure": "zinc-blende", "dislocation": "30° Shockley partial", "burgers_vector": "1/6⟨112⟩, 2.24 Å long", "line": "⟨110⟩", "glide_plane": "{111}", "core": "Al core", "form": "glide set, with its core atoms paired along the line", "defect": "C in place of Al", "series": ["Substitutes for Al, and its vacancy, at the 30° Shockley partial (Al core) in AlP, by defect", "C in place of Al at the dislocations of AlP, by dislocation"], "definition": "The defect's energy in the perfect crystal less that at its best place found at the core, each over the same cell without it, so that a positive value means attraction. The defect is defined by the atoms added and removed, and may take any shape. The main value has the Fermi level 55% of the way up each method's own gap, which is about as near to the middle as the clean cores stay neutral in HSE06, and on each side the charge that HSE06 makes stable there, among those found. The cores' own bands keep their filling. The guest has left its site and is bonded to Al, as when it changes places with a neighbour, both at the core and in the perfect crystal. No start had the guest and that neighbour far apart, which may be lower still.", "cell": "A periodic cell of 576 atoms, 15.5 Å long along the line, has two straight dislocations of opposite sign, joined by a ribbon of intrinsic stacking fault. Each lies 19 Å from the nearest other, and the cell was strained to cancel its mean stress, except along the line. The two cores are chemically unlike, and can carry opposite charges, which shifts each one's electrostatic potential. One dislocation takes the defect.", "method": "Plane-wave PAW DFT in our DFT code, at 0 K, with no vibrations or spin–orbit coupling. Every run has a cutoff of 330 eV (the middle of its fade, and below the program's default for many elements) and Gaussian smearing of 0.01 eV. r²SCAN relaxed the structures, at its own lattice. The values in HSE06 and a dielectric-dependent r²SCAN hybrid (13.6% exact exchange, which is 1/ε∞ in r²SCAN) are single points on those. Each supercell's energy follows our DFT code's search for lower electronic states, magnetic ones included. The reference is a perfect supercell of 576 atoms with the same length along the line. Forces are under 0.02 eV/Å, at the k-point (¼, ¼, ¼). Charged cells have Kumagai and Oba's correction, with r²SCAN's static permittivity (a mean of 9.5), and the two cells are aligned by the potential at the atoms farthest from the cores. A charge counts only where our own test finds its carriers bound to the defect, and not spread through the cell or along a core. A carrier that only a hybrid's own relaxation would trap is missed.", "search": "At the core the learned potential PET-MAD made 62 relaxations, from unlike sites and from random leaps. At each charge of the main search another learned potential relaxed 42 starts. DFT relaxed 37 structures: the lowest of those and some sites picked for their strain or bonding, and at other charges its own lowest and some with a bond opened, and some in which the guest had changed places with a neighbour, on selected bonds only. The perfect crystal was searched likewise, with 19 in DFT, some from such a change of places.", "known_errors": "This kind of calculation missed its small check against measurements. In Si, r²SCAN binds neutral O 44% and neutral B 90% more strongly than measured, and neutral Au 53% more weakly, though measurements average over sites. A weaker check of sites, mostly against images of nitride alloys, passed with 9 of 10: in eight cases in GaN, AlN and diamond (four from one experiment) r²SCAN puts the solute on the observed side of the core, as its size alone would, and in GaN it picks the dislocation that gathers more Al, but not the one that gathers more Mg. Binding energies in other hosts, and the charge levels, are unchecked. In 15 repeats, a cell with 1.8 times the atoms changed r²SCAN's binding by 0.025 eV (3%) on average, and by up to 0.08 eV (20%) for a charged dopant in GaAs. In 5, a longer line changed it by 0.016 eV (1%) on average. In 29 random cases, two searches from different seeds, one twice as wide and neither with exchanges of atoms, gave main values within 0.05 eV in 25. For a vacancy and an interstitial in SiC they differed by 0.6 and 0.7 eV (19 and 66%). In 6 cases the energy at some charge differed by over 0.1 eV, so the other charges and the levels are less sure. On 67 bindings in 14 semiconductors, r²SCAN in VASP differed by 0.024 eV (2%) on average, and at most by 0.18 eV (43%), for Cu in InP. That leaves out five in which VASP ended in another spin state, and those in which it gave no value. In 58 tests of r²SCAN, PBEsol and RPBE on small cells, these settings gave forces within 0.5% of those at 600 eV with the default cores.", "doubts": ["A charged defect's binding here includes the electrostatic potential of a charged line, which depends on the distance to the other core, and in a real crystal on its screening.", "Some of these results are doubtful; see the notes after them."], "charge": {"at_the_core": 1, "in_the_perfect_crystal": 1}, "binding_energy_eV": {"r²SCAN": 2.43, "HSE06": 2.41, "dielectric-dependent r²SCAN hybrid": 2.51}, "agreement": "All find attraction. They span 0.10 eV, or 4% of their mean size.", "by_charge": {"+3": {"r²SCAN at the core": "1 P + 3 Al at 1.82–2.08 Å, 0.0 μB, but not stable while the clean core is neutral, so the core itself may hold these carriers", "r²SCAN in the perfect crystal": "not calculated"}, "+2": {"r²SCAN at the core": "1 P + 3 Al at 1.82–2.08 Å, 1.0 μB, but not stable while the clean core is neutral, so the core itself may hold these carriers", "r²SCAN in the perfect crystal": "not calculated"}, "+1": {"r²SCAN at the core": "1 P + 3 Al at 1.82–2.07 Å, 0.0 μB", "r²SCAN in the perfect crystal": "1 P + 3 Al at 1.81–2.13 Å, 0.0 μB", "binding_eV": {"r²SCAN": 2.43, "HSE06": 2.41}}, "0": {"r²SCAN at the core": "1 P + 3 Al at 1.83–2.08 Å, 1.0 μB", "r²SCAN in the perfect crystal": "1 P + 3 Al at 1.82–2.10 Å, 1.0 μB", "binding_eV": {"r²SCAN": 2.11, "HSE06": 2.12}}, "−1": {"r²SCAN at the core": "1 P + 3 Al at 1.85–2.05 Å, 0.0 μB", "r²SCAN in the perfect crystal": "1 P + 3 Al at 1.81–2.07 Å, 0.0 μB", "binding_eV": {"r²SCAN": 2.0, "HSE06": 2.08}}, "−2": {"r²SCAN at the core": "not calculated", "r²SCAN in the perfect crystal": "leaves electrons in a band"}, "−3": {"r²SCAN at the core": "changes the other dislocation's bonds, probably by passing carriers to it", "r²SCAN in the perfect crystal": "leaves electrons in a band"}}, "charge_levels": {"about": "Transitions between the charges that count, in eV above the perfect crystal's valence edge, so with no shallow, hydrogen-like ones. HSE06 has only the charges that r²SCAN makes stable, or nearly so, in or near its gap, at the core or in the crystal. The core's are given only within the window in which the clean core stays neutral, as judged by the clean array's bands and by opening a bond to trap two carriers. Here it's narrowed by a deeper trap, which separate runs found by relaxing a guest's charged form without the guest.", "r²SCAN": {"crystal's_gap": 1.92, "in_the_perfect_crystal": {"+1/0": 1.4, "0/−1": 1.74}, "window": [1.04, 1.85], "at_the_core": {"+1/0": 1.72}, "binding_eV_with_the_Fermi_level_at_the_window's_ends": [2.43, 2.01]}, "HSE06": {"crystal's_gap": 2.28, "in_the_perfect_crystal": {"+1/0": 1.78, "0/−1": 2.07}, "window": [1.26, 2.28], "at_the_core": {"+1/0": 2.08, "0/−1": 2.11}, "binding_eV_with_the_Fermi_level_at_the_window's_ends": [2.41, 2.08]}}, "by_place": {"about": "r²SCAN's binding at each unlike place that it relaxed, with the charge +1 there and in the perfect crystal. In the crystal the guest has changed places with a neighbour, so a place where it has kept its site is omitted, unless that is the best. Where the guest has left its site, x and y are its own, and the volume is that site's.", "columns": ["x from the core's middle (Å)", "y", "the clean site's volume (% over the crystal's)", "nearest atoms", "binding (eV)"], "rows": [[0.1, 2.7, 4.0, "1 P + 3 Al at 1.82–2.07 Å", 2.43], [-1.8, -0.3, 4.0, "1 P + 3 Al at 1.81–2.11 Å", 2.24], [-1.8, -0.3, 3.0, "1 P + 3 Al at 1.81–2.11 Å", 2.23], [1.9, -0.3, 4.0, "1 P + 3 Al at 1.86–2.13 Å", 1.78], [1.9, -0.3, 3.0, "1 P + 3 Al at 1.86–2.13 Å", 1.75], [0.6, 0.9, 4.0, "2 P + 1 Al at 1.82–1.95 Å", 1.06], [0.0, 3.0, -2.4, "1 P + 3 Al at 1.77–2.11 Å", 0.99]]}, "structures_in_r²SCAN": {"about": "Of the main states. Atoms are given in Å from the guest, with z along the line, and at the core y normal to {111}. The crystal's nearest neighbours are 2.37 Å apart. A Löwdin charge depends on its basis, and suits only a comparison of the two places.", "clean_core": {"period_ang": 7.75, "in_7.75_ang_of_line": {"rings_of_3_4_5_or_7_atoms": {"5": 3}, "atoms_without_their_four_usual_neighbours": {"Al bonded to 1 Al and 3 P": 2}}, "shortest_and_longest_bonds_ang": {"Al–P": [2.32, 2.46], "Al–Al": [2.59, 2.59]}, "least_and_greatest_bond_angle_deg": [87, 127]}, "at_the_core": {"ang_from_the_core's_middle": 2.7, "side": "the extra half-plane's (compressed)", "clean_site's_Voronoi_volume_percent_over_the_crystal's": 4.0, "clean_site's_neighbours": {"Al": 1, "P": 3}, "electron's_potential_energy_at_the_clean_site_over_the_far_atoms'_eV": 0.92, "nearest_atoms": "1 P + 3 Al at 1.82–2.07 Å", "ang_off_its_site": 2.17, "host_atoms_that_moved_over_0.3_bonds": 1, "Lowdin_charge_e": -0.95, "moment_added_to_the_cell_muB": 0.0, "charge_correction_eV": 0.08, "shape": "The guest has left its site and is bonded to Al, as when it changes places with a neighbour. The clean site is the one that it has left.", "atoms": ["C 0.00 0.00 0.00", "P 0.02 -1.75 0.50", "Al -0.91 0.69 -1.71", "Al 1.93 0.72 -0.17", "Al -0.94 0.84 1.65", "P 1.77 -2.98 -0.39", "P -1.87 -2.98 0.21", "P -3.18 0.05 -1.81", "P 3.27 0.03 1.66", "P 0.04 0.19 3.71", "Al 0.07 -2.04 3.12", "P -3.18 0.05 2.01", "P -1.04 3.10 -1.94", "P 2.21 3.11 -0.18", "P -1.06 3.20 1.83", "P 0.04 0.13 -3.85", "P 3.23 0.06 -2.12", "Al -3.05 -2.29 -1.78", "Al 3.18 -2.33 1.48"]}, "in_the_perfect_crystal": {"nearest_atoms": "1 P + 3 Al at 1.81–2.13 Å", "ang_off_its_site": 2.14, "host_atoms_that_moved_over_0.3_bonds": 1, "Lowdin_charge_e": -0.93, "moment_added_to_the_cell_muB": 0.0, "charge_correction_eV": 0.08, "shape": "The guest has left its site and is bonded to Al, as when it changes places with a neighbour.", "atoms": ["C 0.00 0.00 0.00", "P 0.00 -1.81 0.00", "Al 1.95 0.84 0.00", "Al -0.97 0.84 1.69", "Al -0.97 0.84 -1.69", "P -2.07 -2.81 0.00", "P 1.03 -2.80 -1.80", "P 1.03 -2.80 1.80", "P -3.29 0.24 -1.90", "P -3.29 0.24 1.91", "P 3.29 0.25 -1.90", "P 3.29 0.25 1.90", "P -0.01 0.25 -3.81", "P -0.01 0.25 3.81", "P -1.08 3.25 -1.88", "P -1.08 3.25 1.88", "P 2.17 3.26 0.00"]}}, "notes_on_the_results": {"doubts": ["In HSE06 the clean cell would itself take up charge at that Fermi level, so the neutral line isn't the true reference there."]}, "run_times": ["r²SCAN relaxation of the host alone in the dipole's cell, with a search for lower electronic states, in our DFT code (576 atoms): 26 s on one H100.", "a search of a defect's sites and shapes, with the learned potential PET-MAD, 2 runs (576 atoms): 339 to 345 s each on 16 vCPUs (AMD EPYC 9755).", "r²SCAN relaxation of the defect in the dipole's cell, with a search for lower electronic states, in our DFT code, 37 runs (576 atoms): 25 to 75 s each on one H100.", "relaxations with a learned potential, and not DFT, 11 runs (576 atoms): 3 to 10 s each on one shared H100.", "r²SCAN relaxation of the host after the guest has left, in the dipole's cell, with a search for lower electronic states, in our DFT code, 5 runs (576 atoms): 27 to 37 s each on one H100.", "HSE06 single point of the defect in the dipole's cell, with a search for lower electronic states, in our DFT code, 5 runs (576 atoms): 45 to 49 s each on one H100.", "HSE06 single point of the host alone in the dipole's cell, with a search for lower electronic states, in our DFT code (576 atoms): 45 s on one H100.", "r²SCAN relaxation of carriers that the clean core traps, in the dipole's cell, with a search for lower electronic states, in our DFT code, 2 runs (576 atoms): 24 to 43 s each on one H100.", "HSE06 single point of carriers that the clean core traps, in the dipole's cell, with a search for lower electronic states, in our DFT code (576 atoms): 45 s on one H100.", "dielectric-dependent r²SCAN hybrid single point of the defect in the dipole's cell, with a search for lower electronic states, in our DFT code (576 atoms): 67 s on one H100.", "dielectric-dependent r²SCAN hybrid single point of the host alone in the dipole's cell, with a search for lower electronic states, in our DFT code (576 atoms): 65 s on one H100.", "r²SCAN relaxation of the host alone in the perfect supercell, with a search for lower electronic states, in our DFT code (576 atoms): 24 s on one H100.", "r²SCAN relaxation of the defect in the perfect supercell, with a search for lower electronic states, in our DFT code, 19 runs (576 atoms): 25 to 70 s each on one H100.", "HSE06 single point of the defect in the perfect supercell, with a search for lower electronic states, in our DFT code, 3 runs (576 atoms): 46 to 50 s each on one H100.", "HSE06 single point of the host alone in the perfect supercell, with a search for lower electronic states, in our DFT code (576 atoms): 44 s on one H100.", "dielectric-dependent r²SCAN hybrid single point of the defect in the perfect supercell, with a search for lower electronic states, in our DFT code (576 atoms): 69 s on one H100.", "dielectric-dependent r²SCAN hybrid single point of the host alone in the perfect supercell, with a search for lower electronic states, in our DFT code (576 atoms): 68 s on one H100."]}